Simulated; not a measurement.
{"formula": "Ca2U2O7", "space_group": "P-1", "property": "band gap", "method": {"name": "HSE06, without phonons or spin–orbit coupling", "program": "dft", "known_error": "We have no test on such magnets, and in our tests on four magnetic dioxides of actinides HSE06 missed the measured gap by 0.3 eV on average."}, "notes": ["Spin–orbit coupling, which is left out, splits a partly filled f shell, and may change this gap markedly.", "Coordinates of k are in the reciprocal axes of the conventional cell.", "The remaining notes are on the crystal's structure and ground state.", "The ground state's moments on uranium are the spins alone, without the orbital moments that spin–orbit coupling brings. The real moments on uranium, and their order, may be quite different, or they may vanish.", "r²SCAN+U can choose the wrong magnetic order, or give one to a crystal that really has none."], "caution": "The crystal's structure or ground state is in some doubt; see the notes after the results.", "values": {"band_gap_eV": 2.82, "gap_type": "direct", "valence_top_at": "zone-boundary point k = (0, 0.5, 0)", "conduction_bottom_at": "zone-boundary point k = (0, 0.5, 0)", "least_direct_gap_eV": 2.82, "band_gap_with_spin_orbit_eV": null, "sizes_of_the_largest_moments_within_atomic_spheres_μB": {"U": 0.85}}, "structure": {"cell": {"a": 6.383, "b": 6.858, "c": 7.855, "alpha": 89.66, "beta": 72.17, "gamma": 79.62}, "sites": [["Ca", "2i", 0.469, 0.2577, 0.3802], ["Ca", "2i", 0.4931, 0.2356, 0.8769], ["U", "1a", 0, 0, 0], ["U", "1b", 0, 0, 0.5], ["U", "2i", 0.013, 0.5276, 0.2461], ["O", "2i", 0.0647, 0.3016, 0.0244], ["O", "2i", 0.067, 0.3054, 0.4456], ["O", "2i", 0.0713, 0.8663, 0.2298], ["O", "2i", 0.3153, 0.4459, 0.6714], ["O", "2i", 0.3323, 0.9223, 0.4464], ["O", "2i", 0.3407, 0.4795, 0.1682], ["O", "2i", 0.3466, 0.9288, 0.8889]], "relaxed_in": "r²SCAN+U (U = 1 eV on uranium)", "starting_structure": "a guess, made by putting other elements into another crystal's structure, and relaxing or resizing it with learned potentials"}, "ground_state": {"method": "r²SCAN+U", "program": "dft", "energy_above_hull_meV_per_atom": 0, "band_gap_eV": 1.48, "band_gap_with_spin_orbit_eV": 1.29, "magnetic_order": "ferromagnetic", "kind_of_order_is_decided_in_this_method": false}, "notes_on_the_results": {"notes": ["Both edges belong to the majority spin.", "The conduction bands are as low at the zone-boundary point k = (0.5, 0.5, 0), to within 0.01 eV.", "HSE06 with spin–orbit coupling isn't set up here for magnets. The change that the coupling makes in r²SCAN+U would leave a gap of 2.64 eV, but what it does to this partly filled shell there needn't hold in HSE06.", "The remaining notes are on the crystal's structure and ground state.", "The magnetic order is undecided, since the lowest states are too close to rank with confidence.", "The gap depends on the order: in r²SCAN+U and on the same k-points, another state, with opposed spins and no net moment, has a gap that is 0.19 eV wider."]}, "run_times": {"this_property": ["HSE06 single point with band energies, 2 runs (22 atoms, 24 k-points, bands at 4 k-points, spin-polarised): 9.8 to 12 min each on 16 vCPUs (Intel Xeon).", "PBEsol+U single point, 2 runs (22 atoms, 12 k-points, spin-polarised): 42 to 45 s each on 4 vCPUs (Intel Xeon).", "PBEsol+U search for the lowest filling of the orbitals (22 atoms, 12 k-points, spin-polarised, light settings): 2.1 min on 4 vCPUs (Intel Xeon).", "Together these used 5.9 vCPU-hours."]}}